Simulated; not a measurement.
{"material": "amorphous Sc₀.₆Zr₀.₄O₁.₇ on monolayer MoS₂", "family": "amorphous insulators on monolayer channels", "design": {"channel": "MoS2", "host": "Sc", "guest": "Zr", "share": 0.4, "nitrogen": 0}, "what": "one periodic stack of amorphous Sc₀.₆Zr₀.₄O₁.₇ and monolayer MoS₂, with two interfaces", "formula": "Mo12Sc26Zr17H8O77S24", "method": "A stack is periodic, with one perfect trigonal prismatic sheet of 12 formula units between the two faces of a film of the insulator. The film was melted and quenched alone by the learned potential PET-MAD, with every mass set to 25 u, and four hydrogens on each face, which extra anions balance (two H₂O in an oxide). Restraints kept it within 21 Å, the anions apart, and each hydrogen on an anion near its face. That potential, with D3's dispersion, laid the sheet on the film and set the stack's height. Then r²SCAN+rVV10 relaxed its atoms for up to about eight steps at Γ, and r²SCAN at one other k-point lined up the sheet and the film's middle by the potentials at their atoms. The insulator's edges are medians over 6 cells of the glass alone, which PET-MAD quenched and r²SCAN relaxed. They are from PBE0 with 1/ε∞ of exact exchange, in one snapshot of PET-MAD's zero-point and 300 K vibrations. The sheet is cut from the 2H crystal, as r²SCAN+rVV10 relaxes that. Its edges are the free sheet's in HSE06, each moved as spin–orbit coupling moves r²SCAN's. The code is our DFT code, but for the crystal, the spin–orbit shifts and the glass's ε∞, which are VASP's.", "check_against_measurements": {"summary": "This method failed its check, against 20 barriers for holes by photoemission on MoS₂ and WS₂ of one or more layers. A change of insulator was 1.31 eV off (root mean square), where 0.5 was allowed and predicting no change gives 1.28. The values were 1.0 eV off, and the worst, one each of TiO₂ and ZnO, 2.5 eV. Three changes of channel on silica were 0.95 eV off, against 0.57. Six conduction edges by internal photoemission were from 0.4 eV too low to 1.4 eV too high. These figures are from before hydrogen was tethered to the anions in the melt. The channel's gap, which the barrier for electrons subtracts, is unchecked, as are the density, the permittivity and the bonds.", "properties": {}}, "caveats": ["The barriers rest on the dipoles of the film's faces, which the potential and the assumed amount of hydrogen set, and the standard errors leave that out. The potential feels no long-range field, and nothing keeps a film unpolarised. So a stack's barriers are for the film's middle, between faces whose own can differ by 2 eV. An insulator that is grown on a sheet may meet it quite differently, and its screening of the sheet's gap isn't included.", "A stack has a gap if r²SCAN gives it over 0.3 eV at its one k-point. The others are averaged in, and the mean is unsound if they are the majority.", "By our own rule, a cell is partly crystallised if its cations' strongest Bragg peak is over half a perfect crystal's. Glassy ones have 0.15 to 0.4 of it, and some lie between.", "The hybrid's gaps of these glasses can miss those of real films by about 2 eV either way. Silica's is 9.9 eV against a measured 8.9 (Afanas'ev and Stesmans, 2000).", "The quick quench leaves defects in some films, such as molecules of water, or silicon with under four anions."], "this_stack": {"electron_barrier_ev": 2.805, "hole_barrier_ev": 0.743, "r2scan_gap_at_one_k_point_ev": 2.103}, "mean_of_all_stacks": {"electron_barrier_ev": 2.392, "hole_barrier_ev": 1.156, "percent_with_a_gap": 100.0}, "partly_crystallised": false, "strongest_bragg_peak_of_the_cations": 0.331, "closest_pair_across_without_hydrogen": {"atoms": "S–O", "angstrom": 3.03}, "hydrogens_on_no_anion": 0, "oxygens_with_two_or_more_hydrogens": 0, "quench_ps": 14.1, "structure_from_learned_potential": {"lattice_angstrom": [[11.0, 0.0, 0.0], [-5.5, 9.526, 0.0], [0.0, 0.0, 25.22]], "sites_fractional": [["Mo", 0.1691, 0.6671, 0.0595], ["S", 0.8361, 0.3339, 0.9966], ["S", 0.835, 0.3343, 0.1179], ["Mo", 0.3355, 0.0, 0.0596], ["S", 0.0038, 0.6687, 0.9975], ["S", 0.0021, 0.6659, 0.121], ["Mo", 0.1686, 0.1674, 0.0604], ["S", 0.8355, 0.8332, 0.998], ["S", 0.834, 0.833, 0.1212], ["Mo", 0.3346, 0.5005, 0.0598], ["S", 0.0034, 0.1667, 0.9978], ["S", 0.0011, 0.1679, 0.1214], ["Mo", 0.5009, 0.8337, 0.0589], ["S", 0.1698, 0.5013, 0.9977], ["S", 0.1679, 0.5006, 0.1212], ["Mo", 0.5021, 0.3333, 0.0593], ["S", 0.1688, 0.0011, 0.9986], ["S", 0.1689, 0.0, 0.1217], ["Mo", 0.6677, 0.6659, 0.0593], ["S", 0.3338, 0.3331, 0.9986], ["S", 0.3363, 0.335, 0.1217], ["Mo", 0.8357, 0.0008, 0.0593], ["S", 0.501, 0.6663, 0.9978], ["S", 0.5014, 0.6687, 0.1206], ["Mo", 0.6677, 0.1664, 0.0579], ["S", 0.3347, 0.8341, 0.9976], ["S", 0.3353, 0.834, 0.1212], ["Mo", 0.8363, 0.5012, 0.058], ["S", 0.5002, 0.1663, 0.9972], ["S", 0.5031, 0.1668, 0.1205], ["Mo", 0.0023, 0.8332, 0.06], ["S", 0.6684, 0.5002, 0.9971], ["S", 0.671, 0.4998, 0.1198], ["Mo", 0.0032, 0.334, 0.0587], ["S", 0.6687, 0.9993, 0.9971], ["S", 0.6687, 0.0015, 0.1198], ["Zr", 0.9891, 0.0229, 0.6616], ["O", 0.5156, 0.4538, 0.8831], ["O", 0.2569, 0.757, 0.2731], ["O", 0.342, 0.1454, 0.4984], ["O", 0.2016, 0.6152, 0.5882], ["O", 0.1473, 0.098, 0.728], ["O", 0.2198, 0.7714, 0.6996], ["Zr", 0.581, 0.4825, 0.3761], ["Sc", 0.1613, 0.0583, 0.4427], ["Sc", 0.7171, 0.4666, 0.6998], ["O", 0.5882, 0.5759, 0.2207], ["O", 0.8406, 0.8492, 0.3318], ["Sc", 0.9039, 0.6973, 0.3572], ["O", 0.7451, 0.2413, 0.8357], ["O", 0.5837, 0.0103, 0.2418], ["O", 0.2228, 0.1539, 0.3628], ["O", 0.4139, 0.3971, 0.3152], ["O", 0.7089, 0.2798, 0.7364], ["Zr", 0.3969, 0.3873, 0.4911], ["Zr", 0.8781, 0.4291, 0.7986], ["O", 0.2243, 0.4731, 0.2998], ["O", 0.0299, 0.4172, 0.6463], ["Zr", 0.5818, 0.133, 0.7885], ["O", 0.8565, 0.1595, 0.4286], ["Zr", 0.9496, 0.4787, 0.5735], ["Sc", 0.7215, 0.1633, 0.4892], ["O", 0.6569, 0.8306, 0.4358], ["O", 0.241, 0.36, 0.6818], ["Sc", 0.1325, 0.5864, 0.7385], ["Zr", 0.1907, 0.4028, 0.6068], ["Sc", 0.442, 0.6982, 0.4375], ["O", 0.544, 0.0543, 0.4422], ["Zr", 0.3373, 0.1384, 0.6971], ["O", 0.9269, 0.1353, 0.7061], ["O", 0.6225, 0.785, 0.5504], ["Zr", 0.757, 0.764, 0.2584], ["Zr", 0.4446, 0.5219, 0.6943], ["Sc", 0.1384, 0.8492, 0.2571], ["O", 0.0033, 0.361, 0.7579], ["O", 0.484, 0.8459, 0.6287], ["O", 0.4106, 0.5541, 0.6145], ["O", 0.7554, 0.3302, 0.5389], ["O", 0.7667, 0.6075, 0.4168], ["O", 0.5366, 0.7321, 0.2845], ["O", 0.4356, 0.04, 0.3278], ["O", 0.0396, 0.3617, 0.5447], ["Sc", 0.04, 0.191, 0.5189], ["Sc", 0.6914, 0.967, 0.5967], ["Sc", 0.4091, 0.5359, 0.2659], ["Sc", 0.7366, 0.4773, 0.4833], ["O", 0.5595, 0.0565, 0.546], ["Zr", 0.8063, 0.9807, 0.3869], ["O", 0.8208, 0.0584, 0.5285], ["O", 0.2394, 0.9019, 0.5583], ["O", 0.7908, 0.262, 0.3315], ["O", 0.5445, 0.5916, 0.7722], ["Sc", 0.7591, 0.4037, 0.2918], ["O", 0.2603, 0.2995, 0.5548], ["O", 0.0645, 0.5881, 0.8113], ["O", 0.3802, 0.7896, 0.4932], ["Sc", 0.1709, 0.5991, 0.336], ["O", 0.054, 0.002, 0.5217], ["O", 0.5876, 0.3146, 0.3452], ["Sc", 0.1694, 0.7955, 0.6266], ["Sc", 0.6082, 0.1551, 0.375], ["Sc", 0.2341, 0.3586, 0.3711], ["O", 0.7721, 0.3939, 0.6362], ["O", 0.089, 0.8538, 0.3318], ["O", 0.9863, 0.6754, 0.5976], ["Sc", 0.1241, 0.2634, 0.7483], ["Sc", 0.393, 0.1923, 0.3023], ["Zr", 0.4531, 0.8662, 0.3055], ["O", 0.4766, 0.3493, 0.719], ["O", 0.1553, 0.9803, 0.643], ["O", 0.7566, 0.3279, 0.436], ["O", 0.9187, 0.5242, 0.7223], ["O", 0.8451, 0.3073, 0.2373], ["Sc", 0.4254, 0.8428, 0.7041], ["O", 0.5385, 0.3708, 0.4429], ["O", 0.213, 0.0591, 0.2606], ["Zr", 0.8642, 0.2814, 0.6875], ["O", 0.8051, 0.8868, 0.6313], ["O", 0.3544, 0.6369, 0.7232], ["O", 0.9529, 0.1309, 0.3262], ["O", 0.957, 0.5734, 0.5018], ["O", 0.823, 0.718, 0.526], ["O", 0.9353, 0.7716, 0.2386], ["Sc", 0.0629, 0.0234, 0.316], ["O", 0.7171, 0.1335, 0.6387], ["O", 0.732, 0.5771, 0.3106], ["O", 0.5581, 0.9302, 0.7743], ["O", 0.1794, 0.8845, 0.4556], ["O", 0.6596, 0.9977, 0.3387], ["O", 0.5682, 0.3037, 0.2447], ["Zr", 0.3756, 0.9731, 0.4914], ["Sc", 0.6671, 0.6425, 0.5846], ["O", 0.7148, 0.4907, 0.7926], ["O", 0.3627, 0.7419, 0.3707], ["Zr", 0.4679, 0.3835, 0.8106], ["O", 0.1884, 0.2603, 0.4534], ["O", 0.0552, 0.1654, 0.6066], ["Sc", 0.2363, 0.0993, 0.5716], ["O", 0.4369, 0.0396, 0.7194], ["O", 0.4191, 0.5077, 0.4082], ["Sc", 0.9197, 0.3572, 0.3945], ["O", 0.5822, 0.4692, 0.539], ["O", 0.8127, 0.9628, 0.2375], ["O", 0.1271, 0.4555, 0.3952], ["O", 0.449, 0.1906, 0.8108], ["O", 0.3874, 0.5641, 0.5051], ["O", 0.2802, 0.3507, 0.7984], ["O", 0.4177, 0.1855, 0.6224], ["O", 0.9565, 0.5412, 0.3401], ["Zr", 0.402, 0.7076, 0.5628], ["Sc", 0.0336, 0.7781, 0.519], ["Zr", 0.7979, 0.115, 0.2745], ["O", 0.9479, 0.9537, 0.4285], ["Sc", 0.8057, 0.8747, 0.4976], ["O", 0.6464, 0.5832, 0.6635], ["Sc", 0.6119, 0.2173, 0.598], ["H", 0.8536, 0.3209, 0.1992], ["H", 0.5809, 0.9801, 0.2057], ["H", 0.5969, 0.4922, 0.2197], ["H", 0.5666, 0.2559, 0.2125], ["H", 0.6142, 0.8953, 0.7899], ["H", 0.4724, 0.4606, 0.9151], ["H", 0.4896, 0.6304, 0.7865], ["H", 0.7419, 0.5858, 0.8019]]}, "structure_after_r2scan": {"lattice_angstrom": [[11.0, 0.0, 0.0], [-5.5, 9.526, 0.0], [0.0, 0.0, 25.22]], "sites_fractional": [["Mo", 0.2138, 0.706, 0.0517], ["S", 0.8815, 0.3735, 0.9892], ["S", 0.8805, 0.3732, 0.1122], ["Mo", 0.3803, 0.0395, 0.0518], ["S", 0.0477, 0.707, 0.9897], ["S", 0.0475, 0.7059, 0.1139], ["Mo", 0.2129, 0.2052, 0.0529], ["S", 0.8804, 0.8723, 0.9901], ["S", 0.8802, 0.8725, 0.114], ["Mo", 0.3806, 0.5395, 0.0524], ["S", 0.0478, 0.2055, 0.9901], ["S", 0.0458, 0.2057, 0.1143], ["Mo", 0.547, 0.8732, 0.0515], ["S", 0.2147, 0.5394, 0.99], ["S", 0.2134, 0.5393, 0.114], ["Mo", 0.5474, 0.373, 0.0521], ["S", 0.2132, 0.0398, 0.9903], ["S", 0.2137, 0.0381, 0.1144], ["Mo", 0.7138, 0.7059, 0.052], ["S", 0.3789, 0.371, 0.9913], ["S", 0.3805, 0.3725, 0.1146], ["Mo", 0.8803, 0.0392, 0.0518], ["S", 0.5469, 0.7058, 0.9901], ["S", 0.5476, 0.7079, 0.1139], ["Mo", 0.7135, 0.2061, 0.0508], ["S", 0.3801, 0.873, 0.9897], ["S", 0.3801, 0.8727, 0.1136], ["Mo", 0.881, 0.5404, 0.0513], ["S", 0.5463, 0.2067, 0.9894], ["S", 0.5478, 0.2057, 0.1133], ["Mo", 0.0471, 0.8725, 0.0521], ["S", 0.7133, 0.5392, 0.9896], ["S", 0.7152, 0.5395, 0.1136], ["Mo", 0.0478, 0.3726, 0.0516], ["S", 0.714, 0.0391, 0.9893], ["S", 0.7139, 0.0405, 0.1132], ["Zr", 0.9787, 0.0177, 0.6655], ["O", 0.5123, 0.4816, 0.8839], ["O", 0.2349, 0.7304, 0.2723], ["O", 0.3283, 0.1397, 0.5026], ["O", 0.1931, 0.6129, 0.5918], ["O", 0.1398, 0.096, 0.7319], ["O", 0.2143, 0.7697, 0.704], ["Zr", 0.5655, 0.4572, 0.3794], ["Sc", 0.1447, 0.048, 0.4474], ["Sc", 0.7118, 0.4646, 0.7037], ["O", 0.5691, 0.5504, 0.2175], ["O", 0.8217, 0.8223, 0.3323], ["Sc", 0.8839, 0.6691, 0.3559], ["O", 0.7402, 0.2416, 0.8407], ["O", 0.5591, 0.977, 0.2378], ["O", 0.205, 0.1347, 0.3665], ["O", 0.3983, 0.3723, 0.3192], ["O", 0.7035, 0.2776, 0.7416], ["Zr", 0.3868, 0.3767, 0.4943], ["Zr", 0.873, 0.4273, 0.8028], ["O", 0.2105, 0.4493, 0.2995], ["O", 0.0225, 0.4125, 0.6501], ["Zr", 0.5748, 0.1329, 0.7945], ["O", 0.8078, 0.1299, 0.4217], ["Zr", 0.9417, 0.4745, 0.5775], ["Sc", 0.7077, 0.1586, 0.49], ["O", 0.6375, 0.8106, 0.4376], ["O", 0.2364, 0.3567, 0.685], ["Sc", 0.127, 0.5851, 0.7427], ["Zr", 0.1842, 0.4014, 0.6102], ["Sc", 0.4232, 0.6802, 0.4399], ["O", 0.5258, 0.0557, 0.4448], ["Zr", 0.3288, 0.1371, 0.7002], ["O", 0.9196, 0.1323, 0.7102], ["O", 0.6128, 0.7828, 0.5527], ["Zr", 0.7363, 0.7357, 0.259], ["Zr", 0.4388, 0.5202, 0.6969], ["Sc", 0.1192, 0.8261, 0.2604], ["O", 0.9971, 0.3587, 0.7612], ["O", 0.4736, 0.843, 0.6316], ["O", 0.4043, 0.5535, 0.6171], ["O", 0.7464, 0.325, 0.5423], ["O", 0.7537, 0.5913, 0.4171], ["O", 0.518, 0.7036, 0.2845], ["O", 0.4191, 0.0132, 0.3259], ["O", 0.0325, 0.3584, 0.5489], ["Sc", 0.031, 0.185, 0.525], ["Sc", 0.681, 0.9651, 0.5991], ["Sc", 0.3941, 0.5056, 0.2679], ["Sc", 0.73, 0.472, 0.4864], ["O", 0.5499, 0.0513, 0.5488], ["Zr", 0.7816, 0.9518, 0.3861], ["O", 0.8113, 0.0572, 0.5288], ["O", 0.2304, 0.898, 0.5628], ["O", 0.7681, 0.2351, 0.3275], ["O", 0.5428, 0.5936, 0.773], ["Sc", 0.7344, 0.3763, 0.2906], ["O", 0.2508, 0.2944, 0.559], ["O", 0.06, 0.584, 0.8163], ["O", 0.3714, 0.7842, 0.4944], ["Sc", 0.1518, 0.5722, 0.3345], ["O", 0.041, 0.9949, 0.5255], ["O", 0.5701, 0.2869, 0.3483], ["Sc", 0.1608, 0.7918, 0.6309], ["Sc", 0.5916, 0.1226, 0.3736], ["Sc", 0.2217, 0.34, 0.3749], ["O", 0.7645, 0.389, 0.6406], ["O", 0.071, 0.8307, 0.3348], ["O", 0.9772, 0.6717, 0.6021], ["Sc", 0.1169, 0.2609, 0.7517], ["Sc", 0.3745, 0.1678, 0.3054], ["Zr", 0.4321, 0.8366, 0.3042], ["O", 0.4723, 0.3477, 0.7237], ["O", 0.1463, 0.9766, 0.647], ["O", 0.7606, 0.331, 0.4396], ["O", 0.9141, 0.5231, 0.7264], ["O", 0.8144, 0.2751, 0.2328], ["Sc", 0.4201, 0.8434, 0.7079], ["O", 0.5296, 0.3565, 0.4477], ["O", 0.1922, 0.0359, 0.264], ["Zr", 0.856, 0.2776, 0.6913], ["O", 0.794, 0.886, 0.6349], ["O", 0.3499, 0.6361, 0.7264], ["O", 0.9274, 0.1008, 0.3237], ["O", 0.9481, 0.5708, 0.507], ["O", 0.8096, 0.7124, 0.5283], ["O", 0.9164, 0.7433, 0.2405], ["Sc", 0.0456, 0.0011, 0.3205], ["O", 0.7075, 0.1294, 0.6425], ["O", 0.7076, 0.5485, 0.3108], ["O", 0.5493, 0.9292, 0.7793], ["O", 0.1664, 0.8778, 0.4605], ["O", 0.6373, 0.9683, 0.336], ["O", 0.5411, 0.2765, 0.2453], ["Zr", 0.3627, 0.9667, 0.4954], ["Sc", 0.6518, 0.6347, 0.5869], ["O", 0.7105, 0.4905, 0.7966], ["O", 0.3438, 0.7163, 0.3701], ["Zr", 0.464, 0.3864, 0.8134], ["O", 0.1743, 0.2506, 0.4571], ["O", 0.046, 0.1608, 0.6106], ["Sc", 0.2272, 0.0947, 0.576], ["O", 0.4293, 0.0417, 0.7249], ["O", 0.406, 0.4893, 0.4115], ["Sc", 0.8978, 0.3336, 0.3911], ["O", 0.5711, 0.4619, 0.542], ["O", 0.7841, 0.9291, 0.2351], ["O", 0.1057, 0.4295, 0.394], ["O", 0.4492, 0.1967, 0.8197], ["O", 0.3759, 0.5557, 0.5086], ["O", 0.2768, 0.3528, 0.8009], ["O", 0.4092, 0.1818, 0.6256], ["O", 0.9355, 0.5135, 0.3369], ["Zr", 0.3925, 0.7054, 0.5649], ["Sc", 0.0211, 0.7735, 0.5242], ["Zr", 0.7749, 0.0862, 0.2721], ["O", 0.9325, 0.9494, 0.4301], ["Sc", 0.7904, 0.8683, 0.4998], ["O", 0.6377, 0.5768, 0.6655], ["Sc", 0.604, 0.2139, 0.601], ["H", 0.827, 0.2932, 0.1951], ["H", 0.5658, 0.9313, 0.2062], ["H", 0.5766, 0.4658, 0.2161], ["H", 0.5415, 0.2171, 0.2171], ["H", 0.6054, 0.8941, 0.7951], ["H", 0.4799, 0.541, 0.8985], ["H", 0.4918, 0.6377, 0.7862], ["H", 0.7386, 0.587, 0.8045]]}, "definitions": "The barrier for holes is the channel's valence edge less the insulator's, and that for electrons is the insulator's conduction edge less the channel's. By our own rule, the glass's valence edge passes over one filled level for every 20 anions, which in oxides usually puts it 0.2 to 0.7 eV under the highest, and with nitrogen can put it further. Its conduction edge passes over up to as many empty levels that are spread over fewer than ten atoms.", "run_times": ["r²SCAN and HSE06 on the channel in our DFT code, 2 runs (3 to 12 atoms): 8 to 30 s each on 16 vCPUs (AMD EPYC, Intel Xeon).", "melt, quench and vibrations of the glass with PET-MAD, 6 runs (108 atoms): 1,836 to 2,384 s each on 4 vCPUs (AMD EPYC).", "r²SCAN relaxation of the glass in our DFT code, 6 runs (108 atoms): 117 to 609 s each on 16 vCPUs (AMD EPYC, Intel Xeon).", "levels of the glass in our DFT code, once with HSE06 and twice with dielectric-dependent PBE0, 6 runs (108 atoms): 247 to 283 s each on 16 vCPUs (AMD EPYC).", "melt and quench of the film with PET-MAD, 16 runs (128 atoms): 1,323 to 2,330 s each on 4 vCPUs (AMD EPYC).", "relaxation of the sheet on the film with PET-MAD and D3, 16 runs (164 atoms): 304 to 668 s each on 4 vCPUs (AMD EPYC).", "r²SCAN+rVV10 relaxation of the stack in our DFT code, 16 runs (164 atoms): 57 to 151 s each on 16 vCPUs (AMD EPYC, Intel Xeon)."]}